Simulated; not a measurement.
{"formula": "Rh2FeSn", "space_group": "I4/mmm", "property": "relaxed structure and formation energy", "method": {"name": "r²SCAN", "program": "dft", "known_error": "On magnetic metals in our tests, it missed measured formation enthalpies by 0.08 eV per atom and volumes by 2% on average."}, "notes": ["A learned potential took the relaxation's first steps, and DFT finished it. No distortion of lower symmetry was looked for, except any that an order of spins or orbitals brings, so the crystal may be unstable against one.", "The values with spin–orbit coupling rest on a further run, with no atom moved and the spins started along c. All the others leave it out.", "The hull is built from a list of measured and predicted phases of these elements, in the same method. Most of those were relaxed by a learned potential and then loosely by DFT, which in a few left the potential's cell as it was.", "In our tests the cohesive energies of 22 transition metals missed by 0.4 eV per atom on average, and a compound carries its elements' errors in proportion.", "The states at the Fermi level are averaged over about 0.1 eV.", "r²SCAN puts the magnetic metals Cr, Fe and Co too low in energy beside many of their compounds, so one that has been made can seem unstable, most of all where that element is among its competing phases. In our tests, the formation energies of CoSb, Co₂P, Zr₂Co, HfCo₂, FeGe, FeSi and Cr₃Si lay about 0.1 to 0.2 eV per atom above measured ones, but those of Pt's alloys with Cr or Fe (CrPt₃, FePt, FePt₃ and Fe₃Pt) lay about as far below. r²SCAN puts grey tin, the reference for Sn, about 0.1 eV per atom too far below white tin, the metal (against the real difference in Mehl et al., arXiv:2010.07168). So a metal's formation energy can be about 0.1 eV too high for each Sn atom, as our fit to measured intermetallics also finds, with a wide scatter. That changes its energy above the hull only where elemental Sn is a competing phase.", "r²SCAN can give a metal moments that are too large, or that the real one lacks, and can choose the wrong order."], "caution": "Some of these results are doubtful; see the notes after them.", "structure": {"cell": {"a": 4.134, "c": 6.99}, "sites": [["Rh", "4d", 0, 0.5, 0.25], ["Fe", "2a", 0, 0, 0], ["Sn", "2b", 0, 0, 0.5]], "relaxed_in": "r²SCAN", "before_relaxation": {"source": "a calculated one from the Materials Project", "space_group": "I4/mmm", "cell": {"a": 4.131, "c": 7.022}, "sites": [["Rh", "4d", 0, 0.5, 0.25], ["Fe", "2a", 0, 0, 0], ["Sn", "2b", 0, 0, 0.5]]}}, "values": {"formation_energy_eV_per_atom": -0.383, "energy_above_hull_meV_per_atom": 0, "cohesive_energy_eV_per_atom": 5.09, "band_gap_eV": 0.0, "states_at_fermi_level_per_eV_per_atom": 0.26, "unenhanced_sommerfeld_coefficient_mJ_per_K2_per_mol_of_atoms": 0.61, "density_g_per_cm3": 10.57, "volume_Å3_per_atom": 14.93, "magnetic_order": "ferromagnetic", "kind_of_order_is_decided_in_this_method": true, "net_moment_μB_per_formula_unit": 4.13, "formation_energy_with_spin_orbit_eV_per_atom": -0.379, "band_gap_with_spin_orbit_eV": 0.0, "states_at_fermi_level_with_spin_orbit_per_eV_per_atom": 0.27, "dimensions_of_bonding": 3, "is_polar": false, "nearest_neighbours_Å": {"Rh–Fe": 2.71, "Rh–Sn": 2.71}, "neighbours": {"Rh": "4 Fe at 2.71 Å, 4 Sn at 2.71 Å and 4 Rh at 2.92 Å [cuboctahedron]", "Fe": "8 Rh at 2.71 Å and 4 Sn at 2.92 Å [cuboctahedron]", "Sn": "8 Rh at 2.71 Å and 4 Fe at 2.92 Å [cuboctahedron]"}, "lowest_mixture_of_other_formulas": [{"formula": "FeRh", "space_group": "Pm-3m", "share_of_atoms": 0.5, "formation_energy_eV_per_atom": -0.235, "structure_is_from": "the Materials Project"}, {"formula": "RhSn", "space_group": "Pnma", "share_of_atoms": 0.5, "formation_energy_eV_per_atom": -0.488, "structure_is_by_analogy": true}], "energy_above_that_mixture_meV_per_atom": -22}, "measured": ["Measured: saturation moment per atom 0.925 μB.", "Measured: saturation moment per atom 0.925 μB (tetragonally distorted Heusler, 4.2 K)."], "notes_on_the_results": {"notes": ["The formation energy is relative to fcc Rh, ferromagnetic bcc Fe and grey Sn.", "The RhSn in the mixture lies 27 meV per atom below a measured form, which is in space group P2_13 (COD 1538742).", "Learned potentials relaxed some other structures of this formula and put them higher, and DFT didn't calculate them, so one may still be lower. The nearest is in space group Fm-3m, and is estimated to lie about 50 meV per atom higher.", "The relaxed crystal is itself among the listed phases, one from the Materials Project, and the Materials Project or the COD lists a sample in its space group."]}, "run_times": {"relaxation_and_ground_state": ["r²SCAN single point, 10 runs: from 3 s (4 atoms, 800 k-points, light settings) to 68 s (16 atoms, 200 k-points, spin-polarised, light settings) on 4 vCPUs, summing to 3.2 min.", "r²SCAN single point, 6 runs (spin-polarised): from 15 s (8 atoms, 720 k-points) to 30 s (16 atoms, 392 k-points) on 16 vCPUs, summing to 2.1 min.", "r²SCAN relaxation (4 atoms, 600 k-points, spin-polarised, 5 steps): 73 s on 4 vCPUs (Intel Xeon).", "r²SCAN relaxation, 4 runs (spin-polarised): from 49 s (8 atoms, 320 k-points, 6 steps) to 67 s (8 atoms, 375 k-points, 8 steps) on 16 vCPUs (AMD EPYC), summing to 3.8 min.", "r²SCAN single point with band energies (4 atoms, 3,456 k-points, bands at 301 k-points, spin-polarised): 26 s on 16 vCPUs (AMD EPYC).", "r²SCAN single point with density of states (4 atoms, 14×14×14 k-mesh, spin-polarised): 13 s on 16 vCPUs (AMD EPYC).", "r²SCAN+SOC single point with density of states (4 atoms, 14×14×14 k-mesh): 44 s on 16 vCPUs (AMD EPYC).", "Together these used 2.2 vCPU-hours."]}}